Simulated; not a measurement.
{"formula": "SrCu2(SeO3)2Cl2", "space_group": "P2_1", "property": "surface energy and band edges", "of": {"face": "(0 0 1)", "termination": "Cu, with SeO2Cl at 0.23 Å beneath it as cut"}, "method": {"name": "r²SCAN on a slab, with HSE06 for the band edges that are marked so", "program": "dft", "known_error": "Magnets with a gap are untested, and on ten faces of other crystals ionisation energies were on average 0.8 eV too low in r²SCAN and 0.4 eV off in HSE06, and up to 1.7 and 1.1 too low."}, "notes": ["The slab was started in the crystal's magnetic order, and no other was tried at the face.", "The moments are sizes, for each element's outermost atoms, however deep those lie. Each is within a sphere whose radius is about 0.4 of its atom's shortest bond, so a change in that bond at the face changes the value by that alone.", "The cut breaks 3.9 Cu–O (1.92 Å) bonds per nm², besides 3.9 Cu–Cl (3.01 Å) contacts, for the two new faces together.", "The slab's atoms weren't shaken in DFT, so any distortion that orders the orbitals at the face may have been missed. In our tests with a U on six faces whose ions have a choice of orbitals, shaking lowered two surface energies, by 12 and 23%.", "The slab is bare and stoichiometric. A learned potential (PET-OMat) chose its cut and starting positions, from which r²SCAN relaxed it, with its middle held. A reconstruction may have been missed.", "The remaining notes are on the crystal's structure and ground state.", "r²SCAN can choose the wrong magnetic order, or give one to a crystal that really has none."], "caution": "The crystal's structure or ground state is in some doubt; see the notes after the results.", "values": {"surface_energy_J_per_m2": 0.3, "ionisation_energy_eV": 6.89, "electron_affinity_eV": 5.54, "ionisation_energy_hse06_eV": 8.01, "electron_affinity_hse06_eV": 4.43, "gap_at_face_eV": 1.36, "tensile_surface_stress_averaged_over_directions_N_per_m": -0.4, "outer_atoms_move_out_from_slab_middle_A": {"Cu": -0.57}, "moment_within_spheres_of_topmost_atoms_μB": {"Cu": 0.6}, "their_moment_within_spheres_in_the_crystal_μB": {"Cu": 0.66}}, "structure": {"cell": {"a": 7.178, "b": 7.224, "c": 8.074, "beta": 96.11}, "sites": [["Sr", "2a", 0.1266, 0, 0.0692], ["Cu", "2a", 0.3023, 0.9887, 0.5892], ["Cu", "2a", 0.3628, 0.5075, 0.0958], ["Se", "2a", 0.128, 0.6529, 0.3827], ["Se", "2a", 0.354, 0.3584, 0.7865], ["Cl", "2a", 0.1197, 0.7512, 0.7826], ["Cl", "2a", 0.4463, 0.2877, 0.376], ["O", "2a", 0.1068, 0.1744, 0.6156], ["O", "2a", 0.1439, 0.6247, 0.1709], ["O", "2a", 0.1874, 0.8836, 0.3846], ["O", "2a", 0.2079, 0.336, 0.945], ["O", "2a", 0.4389, 0.1347, 0.7675], ["O", "2a", 0.4695, 0.9406, 0.0725]], "relaxed_in": "r²SCAN", "starting_structure": "a calculated one from the Materials Project", "slab": {"atoms": 78, "thickness_A": 24.1, "surface_cell": {"a": 7.18, "b": 7.22, "gamma": 90.0}}}, "ground_state": {"method": "r²SCAN", "program": "dft", "energy_above_hull_meV_per_atom": 0, "magnetic_order": "ferrimagnetic"}, "notes_on_the_results": {"notes": ["The remaining notes are on the crystal's structure and ground state.", "Its opposed Cu moments are equal, as in an antiferromagnet, and it counts as ferrimagnetic only because no symmetry relates their sites.", "Without a U, the gap in r²SCAN of a compound with moments on an open d shell can be several times too narrow."]}, "run_times": {"this_property": ["The learned potential PET-OMat, first guess at the structure, which DFT may not use (26 atoms): 9 s on 4 vCPUs (Intel Xeon).", "The learned potential PET-OMat, screening and relaxations of candidate slabs, 4 runs: from 2.0 min (at most 96 atoms, 1 face) to 8.8 min (at most 96 atoms, 11 faces) on 16 vCPUs (AMD EPYC), summing to 19 min.", "r²SCAN relaxation in a fixed cell, 8 runs (spin-polarised, cell with vacuum): from 69 s (52 atoms, 9 k-points, 7 steps) to 4.2 min (78 atoms, 6 k-points, 7 steps) on 16 vCPUs, summing to 22 min.", "r²SCAN single point, 16 runs (spin-polarised): from 13 s (26 atoms, 30 k-points) to 2.9 min (78 atoms, 6 k-points, cell with vacuum) on 16 vCPUs, summing to 19 min.", "r²SCAN single point with band energies, 5 runs (spin-polarised): from 14 s (26 atoms, 3×3×3 k-mesh, bands at 1 k-point) to 6.1 min (104 atoms, 12 k-points, bands at 14 k-points, cell with vacuum) on 16 vCPUs, summing to 16 min.", "HSE06 single point with band energies (26 atoms, 3×3×3 k-mesh, bands at 5 k-points, spin-polarised): 1.8 min on 16 vCPUs (AMD EPYC).", "HSE06 single point, 4 runs (spin-polarised, cell with vacuum): from 2.1 min (52 atoms, 4 k-points) to 14 min (78 atoms, 6 k-points) on 16 vCPUs (AMD EPYC), summing to 23 min.", "Together these used 27 vCPU-hours.", "These runs were for 4 cuts of its faces together."]}}